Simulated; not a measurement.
{"material": "amorphous SiO₂/largely crystalline HfO₂ with an oxide layer of 75% Sn and 25% C", "family": "dipole layers between amorphous silica and largely crystalline hafnia", "design": {"dopant": "C", "codopant": "Sn", "share": 75}, "added_cations_1e14_per_cm2": {"C": 1.81, "Sn": 5.44}, "method": "Learned potentials made this structure. NEP89 quenched the two films, and PET-MAD relaxed them, and then, with every mass set to 25 u, melted the middle of the stack at 5000 K, held it at 3200 K for 4.5 ps, cooled it to 1400 K in 9 ps and then to 100 K, and relaxed it. r²SCAN at 500 eV (PAW, Γ point, dipole correction) then relaxed it for up to 12 steps, towards 0.12 eV/Å. Atoms tagged 0 stayed where the potentials put them, and those tagged 2 moved as one body. The undoped stacks' and crystalline oxides' values were calculated beforehand in the DFT code, with the same PAW files. A threshold shift is the vacuum step of a blank, which is the same stack with a layer of HfO₂, less this stack's. In trials with C alone, no chain of bonds joined the silica to the hafnia in 12 of 16 cells. The shift of such a cell is that of two separate faces with the oxide between them, and not of a bonded gate stack. About half of the carbon was free CO₂.", "check_against_measurements": "This method missed its check: for six elements, differences between mean shifts were 0.32 V off, where 0.25 was allowed and predicting no change gives 0.44. That supports a large change's direction, and not its size. The other quantities are unchecked. No measured shift was compared for C. No measured shift was compared for Sn.", "limits": "There is no silicon channel, gate metal or fixed charge, and the layer was put at the interface by hand. The potentials have no explicit long-range electrostatics. PET-MAD's energies favour large dipoles more than r²SCAN's do, so it probably exaggerates differences between layers. The slab's free faces can set its gap. The melt's height is fixed by an assumed volume for each oxide, which the added thickness mostly repeats.", "note": "This is one small glass. Its step scatters from glass to glass by 0.6 to 1.2 V, depending on the layer, so only the mean of many is a prediction. A state's shares are as the DFT code divides it among the atoms, and another division would give other shares.", "zero_of_the_shifts": "The blank only adds HfO₂ to HfO₂, which should shift nothing, yet its vacuum step lies 0.26 ± 0.05 V from that of the stack with no layer, for an unknown cause. So the zero of these shifts is unsure by about that much, and those from the blank were mostly more negative than the measured ones. This layer's mean shift is negative from the blank and positive from the stack with no layer, so the calculation doesn't show which way it moves a threshold.", "threshold_shift_of_all_cells_V": {"mean": -0.036, "standard_error": 0.083, "cells": 109, "mean_from_the_stack_with_no_layer": 0.243}, "r2SCAN": {"vacuum_step_hafnia_less_silica_eV": -0.759, "slab_gap_eV": 2.582, "highest_filled_state_shares": {"Si": 0.0, "O": 0.93, "Hf": 0.07, "Sn": 0.0, "C": 0.0}, "lowest_empty_state_shares": {"Si": 0.02, "O": 0.56, "Hf": 0.06, "Sn": 0.35, "C": 0.01}, "threshold_shift_V": -0.857, "largest_force_left_eV_per_angstrom": 0.309, "dopants": {"C": {"effective_coordination_number": 2.5, "oxygen_bond_angstrom": 1.225, "share_of_its_oxygens_on_Si": 0.0, "share_of_its_oxygens_on_Hf": 0.4}, "Sn": {"effective_coordination_number": 5.3, "oxygen_bond_angstrom": 2.053, "share_of_its_oxygens_on_Si": 0.2, "share_of_its_oxygens_on_Hf": 0.68}}, "Si_O_Si_bridges": 47, "oxygens_on_one_Si": 3, "O_O_bonds": 0}, "structure_from_the_learned_potentials": {"cell_angstrom": [10.5, 10.5, 30.0], "elements": "Si O Si O O O O O O Si O O O O Si Si O Si O Si O O O O Si O Si Si O O Si O O Si Si Si O O O Si O Si O O O Si Si Si Si O O O O O O O O O O O Si Si O O Si O O Si O O O O Hf O O O O O O O O O O O Hf Hf Hf O Hf O O O O O Hf Hf O O Hf O Hf O O O Hf O O O O Hf Hf O O Hf O O O O Hf Hf O O Hf Hf O O Hf O O Hf O O O Hf Hf O O O Hf O Hf O Hf O Sn C Sn O O O Sn O Sn Sn O O O O O O O O C O O Sn O O", "tags": "111010101100101011100001100001100000100110101101111001101110001000011100111121222112111212221112212122221211222122212111211211122111122112212222111111111111111111111111", "positions_angstrom": [[4.929, 9.588, 11.96], [10.258, 1.048, 10.467], [1.33, 8.496, 11.034], [9.895, 1.526, 6.42], [6.066, 2.782, 12.523], [2.95, 8.216, 5.698], [3.846, 9.03, 13.002], [3.954, 6.67, 9.123], [8.662, 2.373, 12.324], [9.729, 1.192, 11.989], [7.539, 0.433, 5.652], [5.524, 9.154, 5.623], [1.455, 7.047, 11.771], [8.316, 4.594, 8.064], [7.856, 9.344, 11.744], [4.426, 3.384, 8.946], [4.204, 4.034, 16.375], [7.207, 4.564, 9.22], [1.848, 2.433, 10.802], [0.412, 2.685, 6.963], [1.203, 8.597, 7.61], [1.874, 0.763, 8.588], [1.94, 2.366, 6.547], [7.285, 5.969, 10.061], [8.185, 6.166, 11.403], [10.326, 4.081, 6.398], [7.068, 9.426, 6.093], [8.041, 10.284, 8.693], [0.317, 2.795, 8.592], [5.033, 8.739, 10.541], [1.822, 2.999, 12.412], [9.375, 7.399, 7.644], [2.1, 6.208, 7.192], [9.219, 7.242, 6.026], [4.06, 9.236, 6.353], [2.875, 1.327, 7.398], [1.279, 4.523, 12.05], [3.12, 4.274, 8.618], [8.546, 5.795, 5.701], [7.455, 3.376, 11.934], [6.462, 9.535, 12.53], [1.636, 7.568, 6.42], [8.163, 7.728, 11.839], [5.764, 4.244, 8.593], [7.51, 3.414, 10.322], [4.669, 2.233, 11.864], [8.265, 1.59, 6.529], [3.988, 8.301, 9.385], [0.81, 5.733, 11.096], [4.56, 3.034, 10.486], [7.702, 9.946, 10.229], [0.289, 7.352, 5.493], [3.415, 0.221, 6.354], [9.706, 5.727, 11.117], [2.572, 8.773, 10.031], [9.588, 9.929, 8.357], [7.663, 4.956, 12.474], [4.667, 0.652, 11.601], [9.023, 10.288, 12.422], [7.849, 1.303, 8.108], [10.303, 8.498, 8.407], [2.657, 5.803, 8.667], [1.336, 5.755, 9.587], [7.112, 9.356, 7.725], [8.732, 4.411, 6.52], [4.313, 8.902, 7.904], [8.168, 8.371, 5.492], [0.992, 1.739, 9.625], [9.502, 0.992, 15.951], [0.05, 8.314, 10.014], [4.19, 2.051, 8.044], [7.878, 3.098, 6.027], [9.788, 7.214, 16.93], [5.515, 8.757, 15.79], [1.726, 3.589, 14.204], [8.031, 8.356, 20.408], [0.812, 4.208, 24.507], [4.462, 0.651, 20.703], [4.313, 4.208, 24.507], [0.813, 9.457, 24.508], [9.565, 1.799, 22.498], [4.414, 3.136, 20.74], [0.718, 8.189, 19.892], [7.813, 9.456, 24.507], [0.756, 0.191, 17.306], [7.668, 4.807, 19.036], [5.702, 7.555, 20.476], [4.314, 9.457, 24.507], [4.274, 4.554, 19.362], [6.064, 9.774, 22.688], [6.062, 1.801, 22.498], [9.564, 9.774, 22.687], [4.224, 7.368, 16.874], [9.331, 6.311, 15.147], [8.116, 4.517, 15.625], [2.562, 8.306, 24.078], [4.31, 7.016, 24.445], [5.991, 3.583, 18.791], [9.564, 3.057, 24.08], [2.87, 3.098, 18.815], [4.314, 5.642, 22.977], [7.815, 4.207, 24.508], [7.816, 7.015, 24.448], [4.315, 1.767, 24.454], [9.657, 7.083, 20.438], [2.563, 4.526, 22.689], [6.047, 8.84, 18.863], [2.152, 0.454, 18.618], [9.564, 4.521, 22.685], [6.064, 3.056, 24.081], [9.564, 8.306, 24.079], [7.308, 5.877, 16.846], [0.813, 7.015, 24.452], [4.315, 0.395, 22.982], [2.558, 7.052, 22.494], [4.335, 5.867, 20.897], [0.814, 1.766, 24.453], [0.548, 1.809, 12.882], [1.21, 4.067, 18.167], [6.299, 7.564, 17.324], [2.565, 1.804, 22.499], [9.779, 3.808, 14.75], [2.721, 1.546, 20.203], [2.563, 3.058, 24.082], [0.826, 0.891, 20.895], [0.763, 5.854, 20.951], [2.334, 7.115, 20.327], [6.065, 4.524, 22.689], [6.064, 7.05, 22.496], [6.078, 2.025, 20.295], [9.476, 0.634, 18.585], [9.349, 6.163, 18.632], [7.803, 0.603, 20.792], [7.815, 0.392, 22.98], [0.813, 5.644, 22.978], [3.94, 8.316, 20.395], [5.907, 6.195, 18.934], [7.814, 1.765, 24.45], [0.815, 0.394, 22.981], [1.449, 7.254, 14.544], [7.816, 5.641, 22.978], [9.567, 7.049, 22.496], [6.063, 8.307, 24.078], [2.565, 9.778, 22.69], [0.719, 5.41, 14.704], [4.298, 8.393, 16.092], [7.846, 9.822, 19.081], [3.282, 9.058, 15.744], [0.432, 8.77, 17.051], [2.543, 5.646, 18.897], [2.113, 9.09, 14.046], [8.69, 3.714, 17.463], [0.46, 2.124, 14.983], [9.596, 1.856, 20.391], [7.086, 2.841, 15.575], [0.179, 3.326, 19.61], [1.033, 2.451, 16.891], [1.204, 9.533, 12.269], [0.734, 5.494, 16.728], [7.961, 3.079, 20.192], [4.271, 1.744, 16.011], [7.889, 5.749, 20.813], [4.247, 2.884, 16.18], [1.38, 0.237, 15.167], [6.813, 0.981, 18.34], [8.04, 1.819, 17.012], [8.188, 8.503, 17.402], [3.386, 2.63, 12.765]]}, "structure_after_r2SCAN": {"cell_angstrom": [10.5, 10.5, 30.0], "elements": "Si O Si O O O O O O Si O O O O Si Si O Si O Si O O O O Si O Si Si O O Si O O Si Si Si O O O Si O Si O O O Si Si Si Si O O O O O O O O O O O Si Si O O Si O O Si O O O O Hf O O O O O O O O O O O Hf Hf Hf O Hf O O O O O Hf Hf O O Hf O Hf O O O Hf O O O O Hf Hf O O Hf O O O O Hf Hf O O Hf Hf O O Hf O O Hf O O O Hf Hf O O O Hf O Hf O Hf O Sn C Sn O O O Sn O Sn Sn O O O O O O O O C O O Sn O O", "tags": "111010101100101011100001100001100000100110101101111001101110001000011100111121222112111212221112212122221211222122212111211211122111122112212222111111111111111111111111", "positions_angstrom": [[5.076, 9.531, 11.867], [10.321, 0.97, 10.439], [1.355, 8.44, 11.028], [9.895, 1.526, 6.42], [6.123, 2.684, 12.446], [2.95, 8.216, 5.698], [3.963, 9.1, 12.908], [3.954, 6.67, 9.123], [8.735, 2.257, 12.259], [9.828, 1.088, 11.972], [7.539, 0.433, 5.652], [5.524, 9.154, 5.623], [1.434, 6.978, 11.738], [8.316, 4.594, 8.064], [7.964, 9.257, 11.724], [4.426, 3.384, 8.946], [4.372, 3.914, 16.237], [7.214, 4.527, 9.222], [1.854, 2.483, 10.742], [0.412, 2.685, 6.963], [1.203, 8.597, 7.61], [1.874, 0.763, 8.588], [1.94, 2.366, 6.547], [7.303, 5.89, 10.128], [8.274, 6.078, 11.41], [10.326, 4.081, 6.398], [7.068, 9.426, 6.093], [8.041, 10.284, 8.693], [0.317, 2.795, 8.592], [5.124, 8.633, 10.487], [1.931, 2.854, 12.391], [9.375, 7.399, 7.644], [2.1, 6.208, 7.192], [9.219, 7.242, 6.026], [4.06, 9.236, 6.353], [2.875, 1.327, 7.398], [1.422, 4.486, 12.114], [3.12, 4.274, 8.618], [8.546, 5.795, 5.701], [7.525, 3.245, 11.906], [6.571, 9.415, 12.508], [1.636, 7.568, 6.42], [8.285, 7.635, 11.83], [5.764, 4.244, 8.593], [7.559, 3.368, 10.303], [4.769, 2.1, 11.752], [8.265, 1.59, 6.529], [4.016, 8.283, 9.377], [0.858, 5.635, 11.093], [4.584, 3.036, 10.475], [7.75, 9.898, 10.228], [0.289, 7.352, 5.493], [3.415, 0.221, 6.354], [9.757, 5.547, 11.108], [2.607, 8.738, 10.041], [9.588, 9.929, 8.357], [7.776, 4.839, 12.537], [4.928, 0.565, 11.345], [9.134, 10.181, 12.397], [7.849, 1.303, 8.108], [10.303, 8.498, 8.407], [2.657, 5.803, 8.667], [1.336, 5.697, 9.577], [7.112, 9.356, 7.725], [8.732, 4.411, 6.52], [4.313, 8.902, 7.904], [8.168, 8.371, 5.492], [0.999, 1.734, 9.607], [9.416, 1.039, 15.528], [0.07, 8.299, 10.006], [4.19, 2.051, 8.044], [7.878, 3.098, 6.027], [10.034, 7.062, 16.414], [5.709, 8.83, 15.524], [2.003, 3.362, 14.121], [8.609, 8.174, 19.909], [1.354, 3.945, 24.038], [5.003, 0.351, 20.318], [4.855, 3.945, 24.038], [1.354, 9.194, 24.038], [10.106, 1.536, 22.028], [4.866, 2.818, 20.204], [1.304, 8.023, 19.522], [8.355, 9.193, 24.037], [1.295, -0.091, 17.118], [8.296, 4.467, 18.74], [6.39, 7.243, 19.982], [4.856, 9.194, 24.038], [4.719, 4.277, 18.859], [6.606, 9.511, 22.218], [6.603, 1.538, 22.029], [10.106, 9.51, 22.217], [4.552, 7.371, 16.667], [9.927, 6.281, 14.494], [8.38, 4.648, 14.832], [3.104, 8.043, 23.609], [4.852, 6.754, 23.976], [6.496, 3.344, 18.331], [10.106, 2.794, 23.611], [3.058, 2.953, 18.599], [4.856, 5.379, 22.508], [8.357, 3.944, 24.039], [8.358, 6.752, 23.978], [4.856, 1.504, 23.985], [10.21, 6.917, 19.975], [3.105, 4.263, 22.22], [6.574, 8.698, 18.487], [2.836, 0.169, 18.219], [10.106, 4.258, 22.216], [6.606, 2.793, 23.612], [10.106, 8.043, 23.609], [7.834, 6.25, 15.842], [1.355, 6.752, 23.982], [4.857, 0.132, 22.512], [3.099, 6.789, 22.024], [4.964, 5.523, 20.378], [1.356, 1.503, 23.984], [0.648, 1.7, 12.814], [1.497, 4.023, 17.893], [6.693, 7.514, 16.855], [3.107, 1.541, 22.03], [10.066, 3.744, 14.387], [3.269, 1.298, 19.81], [3.105, 2.795, 23.613], [1.336, 0.848, 20.401], [1.305, 5.595, 20.429], [2.915, 6.915, 19.867], [6.606, 4.261, 22.22], [6.606, 6.787, 22.026], [6.552, 1.739, 19.852], [10.108, 0.287, 18.315], [9.749, 6.041, 18.167], [8.308, 0.359, 20.32], [8.356, 0.129, 22.511], [1.355, 5.38, 22.508], [4.589, 7.974, 19.991], [6.601, 5.993, 18.328], [8.355, 1.502, 23.98], [1.357, 0.131, 22.512], [2.237, 6.986, 14.3], [8.358, 5.378, 22.509], [10.108, 6.786, 22.026], [6.605, 8.044, 23.608], [3.106, 9.515, 22.221], [1.199, 5.284, 14.352], [4.549, 8.431, 15.937], [8.382, 9.671, 18.581], [3.479, 9.093, 15.704], [0.779, 8.532, 16.623], [3.061, 5.479, 18.409], [2.302, 8.961, 14.007], [8.792, 3.802, 16.817], [0.548, 2.026, 14.919], [10.025, 1.657, 19.939], [7.111, 3.104, 14.957], [0.007, 3.415, 19.032], [1.27, 2.239, 16.774], [1.276, 9.43, 12.29], [1.048, 5.271, 16.358], [8.312, 2.838, 19.99], [4.519, 1.714, 15.495], [8.386, 5.608, 20.393], [4.451, 2.809, 15.847], [1.537, 0.151, 15.006], [7.306, 0.863, 17.897], [7.935, 2.008, 16.38], [8.584, 8.466, 16.914], [3.455, 2.305, 12.637]]}, "run_times": ["melt and quench of 2 cells with the learned potential PET-MAD, 64 runs (168 atoms): 2,251 to 5,944 s each on 4 vCPUs (AMD EPYC, Intel Xeon).", "r²SCAN relaxation, 119 runs (168 atoms): 182 to 920 s each on 16 vCPUs (AMD EPYC, Intel Xeon).", "HSE06 single point, 4 runs (168 atoms): 528 to 928 s each on 16 vCPUs (AMD EPYC, Intel Xeon)."]}